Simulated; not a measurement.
{"formula": "K2NaScCl6", "space_group": "P2_1/c", "property": "band gap", "method": {"name": "HSE06, without phonons or spin–orbit coupling, but for the values that name the coupling", "program": "dft"}, "notes": ["Coordinates of k are in the reciprocal axes of the conventional cell."], "caution": "The crystal's structure or ground state is in some doubt; see the notes after the results.", "values": {"band_gap_eV": 5.77, "gap_type": "indirect, but nearly direct", "valence_top_at": "zone-boundary point k = (0.5, 0.5, −0.5)", "conduction_bottom_at": "Γ", "least_direct_gap_eV": 5.78, "least_direct_gap_at": "Γ", "band_gap_with_spin_orbit_eV": 5.76}, "structure": {"cell": {"a": 6.998, "b": 7.322, "c": 12.307, "beta": 124.93}, "sites": [["K", "4e", 0.2719, 0.0689, 0.7503], ["Na", "2a", 0, 0, 0], ["Sc", "2d", 0.5, 0, 0.5], ["Cl", "4e", 0.1759, 0.0162, 0.2614], ["Cl", "4e", 0.2521, 0.6871, 0.0428], ["Cl", "4e", 0.3592, 0.2141, 0.0427]], "relaxed_in": "r²SCAN+rVV10", "starting_structure": "a calculated one from the Open Quantum Materials Database"}, "ground_state": {"method": "r²SCAN+rVV10", "program": "dft", "energy_above_hull_meV_per_atom": 0, "band_gap_eV": 4.6, "magnetic_order": "none"}, "notes_on_the_results": {"notes": ["The gap with spin–orbit coupling is HSE06's, less the 0.01 eV that the coupling takes from the gap in r²SCAN on this structure.", "The remaining notes are on the crystal's structure and ground state.", "Learned potentials relaxed some other structures of this formula and put them higher, and DFT didn't calculate them, so one may still be lower."], "on_the_method": {"known_error": "In our tests on ten ionic halides to which it gave 4 to 6 eV, HSE06 was 1.1 to 2.6 eV narrower than the measured band gap."}}, "run_times": {"this_property": ["HSE06 single point with band energies (20 atoms, 12 k-points, bands at 7 k-points): 28 s on 16 vCPUs (Intel Xeon).", "r²SCAN single point (20 atoms, 24 k-points): 24 s on 4 vCPUs (Intel Xeon).", "r²SCAN single point (20 atoms, 72 k-points): 6 s on 16 vCPUs (AMD EPYC).", "r²SCAN single point with band energies, 2 runs (20 atoms, 24 k-points): 6 s (bands at 25 k-points) and 8 s (bands at 54 k-points) on 16 vCPUs (AMD EPYC).", "r²SCAN single point with band energies (20 atoms, 24 k-points, bands at 10 k-points): 25 s on 4 vCPUs (Intel Xeon).", "r²SCAN+SOC single point with band energies (20 atoms, 24 k-points, with a search for the band edges over many further k-points): 24 s on 16 vCPUs (Intel Xeon).", "Together these used 22 vCPU-minutes.", "Of these, the runs added for a study of the band edges with spin–orbit coupling (methods run: r²SCAN, r²SCAN+SOC) used 15 vCPU-minutes.", "A calculation may also rest on runs that weren't added for it."]}}